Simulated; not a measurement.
{"formula": "CsCaInO3", "space_group": "Cmcm", "property": "orbital make-up of the electronic states", "method": {"name": "r²SCAN, with Löwdin's projections of the states", "program": "our DFT code", "known_error": "In our tests on 61 crystals, our DFT code and VASP agreed within 0.05 eV on a centre and 1 point on a share nine times in ten, but another choice of orbitals often changes a share by 10 to 60% of itself, and typically moves a centre by 0.1 eV, or by 0.3 for an early metal's d and 0.7 for a metal's p."}, "notes": ["Our DFT code projects the states on free atoms' orbitals, made orthogonal by Löwdin's method, and our own script averages over energy, so counts and shares are approximate.", "A shell's centre is the mean energy of the middle 80% of its filled states, over all its element's atoms, and its marks are the means around their 10% and 90% points. Its count includes its share of the bonds, so a formally empty shell has one too.", "What a shell has below the lowest energy that is counted, as in the 2s bands of N, O and F, is left out, so its count can be short.", "Energies are from the valence-band top, and states are counted down to −12 eV, or −17 for Cs 5p and In 5s. A shell may have gaps between its marks, so its centre is a mean and needn't be a level. Weight in a distant band can pull a mark far out, and the centre too.", "The shares of the highest filled and the lowest empty state are means over any states that are degenerate with them. Those within 0.3 eV can differ, since a flatter band nearby can outweigh that state.", "The empty d shell of Ca is projected on for the shares, and not for the counts.", "The empty d shell of Cs isn't projected on, so the other atoms' shares take in part of that weight.", "The d shell of Ca is wide enough to take in part of the neighbours' states, so its weight in the filled states can be too high.", "These states are calculated without spin–orbit coupling, which would split Cs 5p and In 5p.", "The remaining notes are on the crystal's structure and ground state.", "The gap in r²SCAN is typically 20 to 30% too narrow, by our tests."], "caution": "Some of these results are doubtful; see the notes after them.", "values": {"filled_shells": {"Cs 5p": {"electrons_per_atom": 5.9, "centre_eV": -7.36, "lower_mark_eV": -7.7, "upper_mark_eV": -6.5}, "In 5s": {"electrons_per_atom": 0.6, "centre_eV": -4.47, "lower_mark_eV": -9.0, "upper_mark_eV": -3.8}, "In 5p": {"electrons_per_atom": 0.8, "centre_eV": -2.66, "lower_mark_eV": -6.0, "upper_mark_eV": -1.4}, "O 2p": {"electrons_per_atom": 5.2, "centre_eV": -1.52, "lower_mark_eV": -3.6, "upper_mark_eV": -0.4}}, "shares_within_0.3_eV_of_the_valence_band_top_percent": {"O 2p": 90, "Ca 3d": 2, "In 5p": 1, "the rest": 8}, "shares_within_0.3_eV_of_the_conduction_band_bottom_percent": {"In 5s": 20, "O 2p": 13, "In 5p": 2, "Ca 3d": 1, "the rest": 64}, "shares_of_the_highest_filled_state_percent": {"O 2p": 90, "Ca 3d": 1, "In 5p": 1, "the rest": 8}, "shares_of_the_lowest_empty_state_percent": {"In 5s": 19, "O 2p": 11, "In 5p": 2, "Ca 3d": 1, "the rest": 68}}, "structure": {"cell": {"a": 6.051, "b": 11.569, "c": 6.027}, "sites": [["Cs", "4c", 0, 0.2468, 0.25], ["Ca", "4c", 0, 0.9266, 0.25], ["In", "4c", 0, 0.5606, 0.25], ["O", "4c", 0, 0.737, 0.25], ["O", "8e", 0.2635, 0, 0]], "relaxed_in": "r²SCAN", "starting_structure": "a calculated one from the Alexandria database"}, "ground_state": {"method": "r²SCAN", "program": "our DFT code", "energy_above_hull_meV_per_atom": 2, "magnetic_order": "none"}, "notes_on_the_results": {"notes": ["The highest energy at which Cs 5p holds most of the states is −6.85 eV, and the next band begins 1.95 eV above that.", "The rest of the states lies in shells that aren't named, such as most elements' outer s, or in no orbital, as between the atoms. At the conduction-band bottom it is so large that the named shells are a poor description. Most metals' empty p shells aren't projected on, so their neighbours' counts and shares take in part of that weight."]}, "run_times": {"this_property": ["Our DFT code, r²SCAN single point with density of states, 2 runs (12 atoms, 100 k-points, 1,089-point k-mesh for the density of states): 15 to 28 s each on 16 vCPUs.", "Of these, the runs added for the analysis of the shells (methods run: r²SCAN) used 4.0 vCPU-minutes.", "Of these, the runs added for the analysis of the band edges (methods run: r²SCAN) used 7.5 vCPU-minutes.", "A calculation may also rest on runs that weren't added for it."]}}